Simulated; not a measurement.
{"formula": "BaNi2F6", "space_group": "P-31m", "property": "refractive index and optical absorption", "method": {"name": "r²SCAN+U by independent particles, moved to HSE06's gap, without excitons, local fields, phonons or spin–orbit coupling", "program": "dft", "known_error": "We have no test on magnets, and in our tests on 54 other crystals with direct gaps over 1.2 eV, it missed the refractive index measured below the gap by 3% on average."}, "notes": ["In a magnet one shift for all transitions is crude, and those within an ion's own shell, which colour many such crystals, are missing.", "The onsets share the error of HSE06's gap. In our tests on 44 magnetic insulators of 3d metals, HSE06 missed the measured gap, mostly an edge of absorption, by 0.7 eV on average, and was usually too wide.", "Coordinates of k are in the reciprocal axes of the conventional cell.", "The remaining notes are on the crystal's structure and ground state.", "In our tests on five chlorides and bromides, the gap in r²SCAN with a U was up to 1.5 eV too narrow. We have tested no fluoride, whose gap may be several eV too narrow.", "r²SCAN+U can choose the wrong magnetic order, or give one to a crystal that really has none."], "caution": "The crystal's structure or ground state is in some doubt; see the notes after the results.", "structure": {"cell": {"a": 5.306, "c": 5.609}, "sites": [["Ba", "1a", 0, 0, 0], ["Ni", "2d", "1/3", "2/3", 0.5], ["F", "6k", 0.3744, 0, 0.2998]], "relaxed_in": "r²SCAN+U (U = 2.4 eV on Ni)", "starting_structure": "a calculated one from the Alexandria database"}, "values": {"refractive_index_at_long_wavelengths": 1.49, "electronic_permittivity": 2.23, "refractive_index_at_589_nm": 1.5, "birefringence_at_long_wavelengths": 0.001, "birefringence_at_589_nm": 0.001, "abbe_number": 78, "onset_of_direct_absorption_at_1_per_μm_eV": 6.36, "onset_above_band_gap_eV": 0.18, "onset_of_direct_absorption_at_10_per_μm_eV": 8.34, "direct_absorption_at_589_nm_per_μm": 0, "efficiency_of_an_ideal_solar_cell_0.5_μm_thick_by_direct_absorption_percent": 0.0}, "ground_state": {"method": "r²SCAN+U", "program": "dft", "energy_above_hull_meV_per_atom": 28, "magnetic_order": "ferromagnetic", "kind_of_order_is_decided_in_this_method": false}, "notes_on_the_results": {"notes": ["Every transition is moved up by 1.12 eV, which makes the least direct gap 6.22 eV, as in HSE06. The band gap in HSE06 is 6.18 eV, and without phonons nothing is absorbed between the two.", "The transition across r²SCAN+U's least direct gap, at a point near k = (0.33, 0.33, 0.37), is weak: its Kane energy 2|p|²/m is 0.02 eV, as a mean over polarisations (0.00 across c and 0.07 along c). The first transition at that point whose mean Kane energy is 1 eV or more lies 3.05 eV higher.", "Some polarisation reaches 1 per μm at 6.27 eV, and at 6.46 eV all of them do, a spread of 0.18 eV. By axis, it is first reached at 6.46 eV across c and 6.27 eV along c. In between, the strongest absorption falls back to 1.5 per μm, at 6.44 eV.", "Up to 13 eV, the mean ε₂, smoothed, has peaks of 1.5 at 8.7 eV, 1.7 at 10.2 eV and 1.5 at 11.3 eV.", "The remaining notes are on the crystal's structure and ground state.", "The magnetic order is undecided, since the lowest states are too close to rank with confidence.", "The gap depends on the order: in r²SCAN+U and on the same k-points, another state, with opposed spins and no net moment, has a gap that is 0.09 eV wider."]}, "run_times": {"this_property": ["HSE06 single point with band energies (9 atoms, 4×4×4 k-mesh, bands at 1 k-point, spin-polarised): 21 s on 16 vCPUs (AMD EPYC).", "r²SCAN+U single point with independent-particle optics, 2 runs (9 atoms, 392 k-points, spin-polarised): 42 s (1 k-point for the optics, 34 empty bands) and 14 min (45 empty bands) on 4 vCPUs (AMD EPYC).", "Together these used 66 vCPU-minutes."]}}